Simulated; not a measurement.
{"formula": "Na2RaSnS4", "space_group": "I-42m", "property": "refractive index and optical absorption", "method": {"name": "r²SCAN+rVV10 by independent particles, moved to HSE06's gap, without excitons, local fields, phonons or spin–orbit coupling", "program": "dft", "known_error": "In our tests on 54 crystals with direct gaps over 1.2 eV, it missed the refractive index measured below the gap by 3% on average, while Abbe numbers were about a quarter too high, and absorption near the edge was often only half the measured."}, "notes": ["The onsets share the error of HSE06's gap. In our tests on 150 semiconductors to which it gave 1 to 4 eV, HSE06 missed the measured gap by 0.3 eV on average, and was up to about 1 eV too narrow in ionic ones.", "The remaining notes are on the crystal's structure and ground state.", "Nearly all the compounds of Ra from which the hull is built are copies of like elements' compounds, so a missing competing phase is likelier than usual.", "The gap in r²SCAN+rVV10 is typically 20 to 30% too narrow, by our tests."], "structure": {"cell": {"a": 7.253, "c": 8.208}, "sites": [["Na", "4d", 0, 0.5, 0.25], ["Ra", "2a", 0, 0, 0], ["Sn", "2b", 0, 0, 0.5], ["S", "8i", 0.1939, 0.1939, 0.3364]], "relaxed_in": "r²SCAN+rVV10", "starting_structure": "a guess, made by putting other elements into another crystal's structure, with its cell estimated from like compounds, by learned potentials and a fit to DFT's volumes"}, "values": {"refractive_index_at_long_wavelengths": 2.09, "electronic_permittivity": 4.39, "refractive_index_at_589_nm": 2.18, "refractive_index_at_589_nm_by_polarisation": {"across c": 2.19, "along c": 2.18}, "birefringence_at_long_wavelengths": 0.004, "birefringence_at_589_nm": 0.005, "abbe_number": 17, "onset_of_direct_absorption_at_1_per_μm_eV": 3.6, "onset_above_band_gap_eV": 0.08, "onset_of_direct_absorption_at_10_per_μm_eV": 4.12, "direct_absorption_at_589_nm_per_μm": 0, "efficiency_of_an_ideal_solar_cell_0.5_μm_thick_by_direct_absorption_percent": 0.9}, "ground_state": {"method": "r²SCAN+rVV10", "program": "dft", "energy_above_hull_meV_per_atom": 0, "magnetic_order": "none"}, "notes_on_the_results": {"notes": ["Every transition is moved up by 0.56 eV, which makes the least direct gap 3.52 eV, as in HSE06. That is also its band gap.", "The transition across r²SCAN+rVV10's least direct gap, at Γ, is allowed: its Kane energy 2|p|²/m is 2.53 eV, as a mean over polarisations (0.00 across c and 7.6 along c).", "Some polarisation reaches 1 per μm at 3.53 eV, and at 3.77 eV all of them do, a spread of 0.23 eV. By axis, it is first reached at 3.77 eV across c and 3.53 eV along c.", "Up to 11 eV, the mean ε₂, smoothed by 0.1 eV, has peaks of 4.3 at 4.4 eV and 10 at 6.3 eV."]}, "run_times": {"this_property": ["HSE06 single point with band energies (8 atoms, 75 k-points, bands at 3 k-points): 15 s on 16 vCPUs (Intel Xeon).", "r²SCAN+rVV10 single point with independent-particle optics, 2 runs (8 atoms, 72 k-points): 37 s (1 k-point for the optics, 23 empty bands) and 1.8 min (45 empty bands, k·p interpolation between the k-points) on 4 vCPUs (Intel Xeon).", "Together these used 14 vCPU-minutes."]}}